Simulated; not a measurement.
{"formula": "TlCoTaS3", "space_group": "P2_1/m", "property": "magnetic ground state among collinear orders", "method": {"name": "r²SCAN", "program": "dft", "known_error": "On metals of V to Ni other than oxides and halides in our tests, it told rightly whether a magnet has a net moment or is an antiferromagnet in 82 of 96, made strong magnets' net moments 14% too large on average, and gave moments to 13 of 22 that have no magnetic order. Its competing phases and elements may have used any of our builds. Put on one zero, their energies agreed within 0.13 meV per atom in nine of ten, but about one magnetic run in fifty ended in another state."}, "notes": ["The moments are spins alone, and a site's is that within a sphere whose radius is about 0.4 of its atom's shortest bond.", "A label such as S2 counts that element's sites, in the structure's order.", "The values with spin–orbit coupling rest on a further run, with no atom moved and the spins started along c. All the others leave it out.", "Moments that are too large can reverse the polarisation's sign, as they do in iron.", "In our tests r²SCAN made most magnetic metals' net moments too large, a few by over half. A weak moment can be several times too large, and even a large one may not be real.", "Without a U, r²SCAN can turn an insulating sulfide or selenide with moments into a metal, as r²SCAN did GaV₄S₈ in our tests, though most such metals had no gap in HSE06 either.", "r²SCAN puts the magnetic metals Cr, Fe and Co too low in energy beside many of their compounds, so this crystal's energy above the hull may be too high."], "caution": "Some of these results are doubtful; see the notes after them.", "values": {"magnetic_order": "ferromagnetic", "kind_of_order_is_decided_in_this_method": false, "net_moment_μB_per_formula_unit": 1.22, "magnetisation_T": 0.12, "site_moments_μB": {"Co": 1.45, "Ta": -0.17, "S2": 0.07}, "spin_polarisation_at_fermi_level_percent": -27, "with_spin_orbit": {"sizes_of_spin_moments_μB": {"Co": 1.44, "Ta": 0.17}, "net_spin_moment_μB_per_formula_unit": 1.22}, "without_it_on_the_same_k_points": {"sizes_of_spin_moments_μB": {"Co": 1.44, "Ta": 0.17}, "net_spin_moment_μB_per_formula_unit": 1.21}, "list_of_orders": [{"order": "parallel spins", "energy_meV_per_magnetic_atom": 0}, {"order": "spins opposed in none of the Co–Co pairs at 2.57 Å, all at 7.88 Å and none at 8.04 Å", "energy_meV_per_magnetic_atom": 0.8}, {"order": "spins opposed in none of the Co–Co pairs at 2.57 Å, none at 7.88 Å and all at 8.04 Å", "energy_meV_per_magnetic_atom": 1.5}, {"order": "spins opposed in none of the Co–Co pairs at 2.57 Å, all at 7.88 Å and all at 8.04 Å", "energy_meV_per_magnetic_atom": 3.7}, {"order": "spins opposed in all of the Co–Co pairs at 2.57 Å, all at 7.88 Å and all at 8.04 Å", "energy_meV_per_magnetic_atom": 149}]}, "structure": {"cell": {"a": 8.03, "b": 3.48, "c": 9.876, "beta": 116.56}, "sites": [["Tl", "2e", 0.2031, 0.25, 0.2049], ["Co", "2e", 0.4185, 0.25, 0.8945], ["Ta", "2e", 0.794, 0.25, 0.3239], ["S", "2e", 0.4146, 0.25, 0.6655], ["S", "2e", 0.7341, 0.25, 0.0638], ["S", "2e", 0.9507, 0.25, 0.6172]], "relaxed_in": "r²SCAN", "starting_structure": "a calculated one from the Alexandria database"}, "ground_state": {"method": "r²SCAN", "program": "dft", "energy_above_hull_meV_per_atom": 23}, "notes_on_the_results": {"notes": ["By their coarse meshes of k-points, the list's energies can be several meV off.", "The polarisation is averaged over about 0.1 eV, and is negative since it favours the minority spin.", "The magnetic order is undecided, since the lowest states are too close to rank with confidence. One of them has opposed spins and no net moment, and the values are for another.", "This is the lowest state found from 17 collinear starts. The list's distances and energies, per Co, are from rougher runs with fewer k-points, on the structure relaxed from parallel spins. With the two compared states relaxed and with the full k-points, the best other state lies 2.0 meV per Co higher. The list leaves out further states, from +30 up."]}}